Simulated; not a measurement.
{"formula": "AgAu5Zn3", "space_group": "P6_3/mcm", "property": "orbital make-up of the electronic states", "method": {"name": "r²SCAN, with Löwdin's projections of the states", "program": "our DFT code", "known_error": "In our tests on 61 crystals, our DFT code and VASP agreed within 0.05 eV on a centre and 1 point on a share nine times in ten, but another choice of orbitals often changes a share by 10 to 60% of itself, and typically moves a centre by 0.1 eV, or by 0.3 for an early metal's d and 0.7 for a metal's p."}, "notes": ["Our DFT code projects the states on free atoms' orbitals, made orthogonal by Löwdin's method, and our own script averages over energy, so counts and shares are approximate.", "A shell's centre is the mean energy of the middle 80% of its filled states, over all its element's atoms, and its marks are the means around their 10% and 90% points. Its count includes its share of the bonds, so a formally empty shell has one too.", "In our tests against measurement (in arXiv:1505.05245 and arXiv:2007.11150), r²SCAN put the d states of Zn and Cd 1.6 to 3.2 eV too high.", "Energies are from the Fermi level, and states are counted down to −12 eV, or −17 for Zn 3d. A shell may have gaps between its marks, so its centre is a mean and needn't be a level. Weight in a distant band can pull a mark far out, and the centre too.", "Densities of states are of both spins, and are converged to about 5%, except beside narrow peaks and in dips. Those at the Fermi level are averaged over about 0.1 eV, so beside a steep edge they take in its tail.", "These states are calculated without spin–orbit coupling, which would split Au 5d."], "caution": "Some of these results are doubtful; see the notes after them.", "values": {"filled_shells": {"Ag 4d": {"electrons_per_atom": 9.9, "centre_eV": -4.91, "lower_mark_eV": -6.4, "upper_mark_eV": -3.5}, "Au 5d": {"electrons_per_atom": 9.8, "centre_eV": -4.79, "lower_mark_eV": -6.8, "upper_mark_eV": -3.2}, "Zn 3d": {"electrons_per_atom": 10.0, "centre_eV": -7.73, "lower_mark_eV": -8.0, "upper_mark_eV": -6.6}}, "states_at_the_fermi_level_per_eV_per_atom": 0.26, "mean_states_per_eV_per_atom_in_ranges_from_the_fermi_level": {"−1.5 to 0 eV": 0.27, "−0.3 to 0 eV": 0.28, "0 to 0.3 eV": 0.29, "0 to 1.5 eV": 0.22}, "shares_at_the_fermi_level_percent": {"Au 5d": 14, "Ag 4d": 2, "Zn 3d": 1, "the rest": 83}, "states_at_the_fermi_level_per_eV_per_atom_of_its_element": {"Ag 4d": 0.04, "Au 5d": 0.067, "Zn 3d": 0.005}}, "structure": {"cell": {"a": 7.786, "c": 5.617}, "sites": [["Ag", "2b", 0, 0, 0], ["Au", "4d", "1/3", "2/3", 0], ["Au", "6g", 0.3278, 0, 0.25], ["Zn", "6g", 0.663, 0, 0.25]], "relaxed_in": "r²SCAN", "starting_structure": "a calculated one from the Alexandria database"}, "ground_state": {"method": "r²SCAN", "program": "our DFT code", "energy_above_hull_meV_per_atom": 18, "magnetic_order": "none"}, "notes_on_the_results": {"notes": ["Within 1.5 eV of the Fermi level the density of states, per eV and atom and averaged over about 0.1 eV, is highest (0.29) at +0.20 eV. Within 1.5 eV of the Fermi level it is lowest (0.19) at +0.60 eV.", "The rest of the states lies in shells that aren't named, such as most elements' outer s, or in no orbital, as between the atoms. At the Fermi level it is so large that the named shells are a poor description. Most metals' empty p shells aren't projected on, so their neighbours' counts and shares take in part of that weight."]}, "run_times": {"this_property": ["Our DFT code, r²SCAN single point with density of states (18 atoms, 252 k-points, 1,200-point k-mesh for the density of states): 44 s on 16 vCPUs (Intel Xeon)."]}}